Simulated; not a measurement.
{"formula": "TiWNi6", "space_group": "P-6m2", "property": "orbital make-up of the electronic states", "method": {"name": "r²SCAN, with Löwdin's projections of the states", "program": "our DFT code", "known_error": "In our tests on 61 crystals, our DFT code and VASP agreed within 0.05 eV on a centre and 1 point on a share nine times in ten, but another choice of orbitals often changes a share by 10 to 60% of itself, and typically moves a centre by 0.1 eV, or by 0.3 for an early metal's d and 0.7 for a metal's p."}, "notes": ["Our DFT code projects the states on free atoms' orbitals, made orthogonal by Löwdin's method, and our own script averages over energy, so counts and shares are approximate.", "A shell's centre is the mean energy of the middle 80% of its filled states, over all its element's atoms, and its marks are the means around their 10% and 90% points. Its count includes its share of the bonds, so a formally empty shell has one too.", "Energies are from the Fermi level, and states are counted down to −12 eV, or −17 for Ti 3d and W 5d. A shell may have gaps between its marks, so its centre is a mean and needn't be a level. Weight in a distant band can pull a mark far out, and the centre too.", "Densities of states are of both spins, and are converged to about 5%, except beside narrow peaks and in dips. Those at the Fermi level are averaged over about 0.1 eV, so beside a steep edge they take in its tail.", "The rest of the states lies in shells that aren't named, such as most elements' outer s, or in no orbital, as between the atoms. Most metals' empty p shells aren't projected on, so their neighbours' counts and shares take in part of that weight.", "These states are calculated without spin–orbit coupling, which would split W 5d."], "values": {"filled_shells": {"Ti 3d": {"electrons_per_atom": 2.9, "centre_eV": -2.91, "lower_mark_eV": -5.1, "upper_mark_eV": -0.9}, "W 5d": {"electrons_per_atom": 5.1, "centre_eV": -3.71, "lower_mark_eV": -5.5, "upper_mark_eV": -0.9}, "Ni 3d": {"electrons_per_atom": 8.8, "centre_eV": -2.45, "lower_mark_eV": -4.3, "upper_mark_eV": -1.0}}, "states_at_the_fermi_level_per_eV_per_atom": 0.4, "mean_states_per_eV_per_atom_in_ranges_from_the_fermi_level": {"−1.5 to 0 eV": 1.17, "−0.3 to 0 eV": 0.74, "0 to 0.3 eV": 0.5, "0 to 1.5 eV": 0.9}, "shares_at_the_fermi_level_percent": {"Ni 3d": 51, "W 5d": 21, "Ti 3d": 13, "the rest": 15}, "states_at_the_fermi_level_per_eV_per_atom_of_its_element": {"Ti 3d": 0.43, "W 5d": 0.66, "Ni 3d": 0.27}}, "structure": {"cell": {"a": 5.02, "c": 4.214}, "sites": [["Ti", "1a", 0, 0, 0], ["W", "1d", "1/3", "2/3", 0.5], ["Ni", "3j", 0.501, 0.499, 0], ["Ni", "3k", 0.8299, 0.1701, 0.5]], "relaxed_in": "r²SCAN", "starting_structure": "a calculated one, made by putting other elements into a structure from the Materials Project or the Crystallography Open Database and relaxing it with the learned potential PET-OMat"}, "ground_state": {"method": "r²SCAN", "program": "our DFT code", "energy_above_hull_meV_per_atom": 23, "magnetic_order": "none"}, "notes_on_the_results": {"notes": ["Within 1.5 eV of the Fermi level the density of states, per eV and atom and averaged over about 0.1 eV, is highest (2.41) at −1.40 eV. Within 1.5 eV of the Fermi level it is lowest (0.17) at −0.45 eV."]}, "run_times": {"this_property": ["Our DFT code, r²SCAN single point with density of states (8 atoms, 576 k-points, 3,600-point k-mesh for the density of states): 69 s on 4 vCPUs (AMD EPYC)."]}}